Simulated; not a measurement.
{"formula": "LaAu4Ga", "space_group": "Cmcm", "property": "relaxed structure and formation energy", "method": {"name": "r²SCAN", "program": "dft", "known_error": "On alloys and other crystals with few anions or none in our tests, it missed measured formation enthalpies by 0.05 eV per atom and volumes by 1.5% on average. Its competing phases and elements may have used any of our builds. Put on one zero, their energies agreed within 0.13 meV per atom in nine of ten, but about one magnetic run in fifty ended in another state."}, "notes": ["A learned potential took the relaxation's first steps, and DFT finished it. No distortion of lower symmetry was looked for, except any that an order of spins or orbitals brings, so the crystal may be unstable against one.", "The values with spin–orbit coupling rest on a further run, with no atom moved. All the others leave it out.", "The hull is built from a list of measured and predicted phases of these elements, in the same method. Most of those were relaxed by a learned potential and then loosely by DFT, which in a few left the potential's cell as it was.", "In our tests the cohesive energies of 22 transition metals missed by 0.4 eV per atom on average, and a compound carries its elements' errors in proportion.", "The states at the Fermi level are averaged over about 0.1 eV.", "A label such as Au1 counts that element's sites, in the structure's order.", "The formation energy is relative to double hcp La, fcc Au and α-Ga.", "Our list of phases has no other structure of this formula, so none was compared."], "values": {"formation_energy_eV_per_atom": -0.534, "energy_above_hull_meV_per_atom": 80, "cohesive_energy_eV_per_atom": 3.94, "band_gap_eV": 0.0, "states_at_fermi_level_per_eV_per_atom": 0.42, "unenhanced_sommerfeld_coefficient_mJ_per_K2_per_mol_of_atoms": 0.99, "density_g_per_cm3": 13.43, "volume_Å3_per_atom": 20.54, "magnetic_order": "none", "formation_energy_with_spin_orbit_eV_per_atom": -0.541, "band_gap_with_spin_orbit_eV": 0.0, "states_at_fermi_level_with_spin_orbit_per_eV_per_atom": 0.42, "dimensions_of_bonding": 3, "is_polar": false, "nearest_neighbours_Å": {"Au–Ga": 2.57, "Au–Au": 2.76, "La–Au": 3.07}, "neighbours": {"La": "13 Au at 3.07 to 3.73 Å and 2 Ga at 3.27 Å", "Au1": "8 Au (2 at 2.85, 4 at 3.01 and 2 at 3.46 Å) and 4 La at 3.36 Å [distorted cuboctahedron]", "Au2": "1 Ga at 2.68 Å, 8 Au (4 at 3.01 and 4 at 3.06 Å) and 3 La (1 at 3.07 and 2 at 3.54 Å) [cuboctahedron]", "Au3": "3 Ga (1 at 2.57 and 2 at 2.77 Å), 6 Au at 2.76 to 3.41 Å and 3 La (2 at 3.15 and 1 at 3.73 Å)", "Ga": "7 Au (2 at 2.57, 1 at 2.68 and 4 at 2.77 Å) and 2 La at 3.27 Å"}, "lowest_mixture_of_other_formulas": [{"formula": "La14Au51", "space_group": "P-6", "share_of_atoms": 0.637, "formation_energy_eV_per_atom": -0.712, "structure_is_from": "the Materials Project"}, {"formula": "LaAu3Ga3", "space_group": "Pmmn", "share_of_atoms": 0.206, "formation_energy_eV_per_atom": -0.613, "structure_is_by_analogy": true}, {"formula": "AuGa", "space_group": "Pnma", "share_of_atoms": 0.157, "formation_energy_eV_per_atom": -0.219, "structure_is_from": "the Materials Project"}], "energy_above_that_mixture_meV_per_atom": 80}, "structure": {"cell": {"a": 4.345, "b": 16.395, "c": 6.918}, "sites": [["La", "4c", 0, 0.3841, 0.25], ["Au", "4a", 0, 0, 0], ["Au", "4c", 0, 0.5714, 0.25], ["Au", "8f", 0, 0.1726, 0.0507], ["Ga", "4c", 0, 0.7349, 0.25]], "relaxed_in": "r²SCAN", "before_relaxation": {"source": "a calculated one from the Alexandria database", "space_group": "Cmcm", "cell": {"a": 4.349, "b": 16.569, "c": 7.009}, "sites": [["La", "4c", 0, 0.3847, 0.25], ["Au", "4a", 0, 0, 0], ["Au", "4c", 0, 0.5709, 0.25], ["Au", "8f", 0, 0.1724, 0.0494], ["Ga", "4c", 0, 0.7352, 0.25]]}}, "notes_on_the_results": {"notes": ["No lower state came from starting with parallel spins."]}, "run_times": {"relaxation_and_ground_state": ["The learned potential PET-MAD, first guess at the structure, which DFT may not use (12 atoms): 8 s on 4 vCPUs (AMD EPYC).", "r²SCAN single point, 4 runs (12 atoms): from 12 s (48 k-points, spin-polarised) to 42 s (160 k-points, spin-polarised, light settings) on 4 vCPUs, summing to 95 s.", "r²SCAN single point (12 atoms, 360 k-points): 21 s on 16 vCPUs (Intel Xeon).", "r²SCAN relaxation (12 atoms, 162 k-points, 6 steps): 26 s on 16 vCPUs (Intel Xeon).", "r²SCAN single point with band energies (12 atoms, 200 k-points, bands at 175 k-points): 30 s on 16 vCPUs (Intel Xeon).", "r²SCAN single point with density of states (12 atoms, 135 k-points, 1,080-point k-mesh for the density of states): 19 s on 16 vCPUs (Intel Xeon).", "r²SCAN+SOC single point with density of states (12 atoms, 135 k-points, 1,080-point k-mesh for the density of states): 70 s on 16 vCPUs (Intel Xeon).", "Together these used 51 vCPU-minutes."]}}